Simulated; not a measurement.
{"formula": "Pt", "space_group": "Fm-3m", "property": "the elastic constants, and the bulk, shear and Young's moduli", "method": {"name": "small strains, starting from the crystal as relaxed in PBE+D3", "program": "our DFT code", "run_in": "PBE+D3", "as_run": ["Our DFT code strained the relaxed crystal, in PBE+D3."], "in_general": "The cell is strained slightly along each independent direction, its atoms are relaxed, and the elastic constants are read from the stresses, in the ground state's own method and magnetic order. The moduli are Hill's means for a dense polycrystal at 0 K. They say how a perfect crystal gives at first, and nothing of when it yields or breaks. Our DFT code, VASP or ABINIT gives the forces and stresses, and our own scripts fit the constants to them. Outside our DFT code they also relax the atoms, and they correct VASP's stress for its cutoff."}, "notes": ["Our DFT code strained the relaxed crystal, in PBE+D3."], "structure": {"cell": {"a": 3.928}, "sites": [["Pt", "4a", 0, 0, 0]], "relaxed_in": "PBE+D3", "starting_structure": "a measured one from the Crystallography Open Database"}, "values": {"bulk_modulus_in_GPa": 277, "shear_modulus_in_GPa": 62, "Young's_modulus_in_GPa": 174}, "notes_on_the_results": {"notes": ["Elastic constants in GPa (atoms relaxed under strains of about 2%): C₁₁ = 343, C₁₂ = 244, C₄₄ = 72.7.", "A polycrystal, by Hill's mean: bulk modulus 277 GPa, shear modulus 62.3 GPa, Young's modulus 174 GPa, Poisson's ratio 0.40."]}, "run_times": {"this_calculation": ["Our DFT code, PBE+D3 relaxation in a fixed cell for the elastic constants, 2 runs (1 atom, 29×29×29 k-mesh, 1 step): 6 to 9 s each on 4 vCPUs (AMD EPYC)."]}}